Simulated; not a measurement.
{"formula": "Co3Bi2S2", "space_group": "C2/m", "property": "relaxed structure and formation energy", "method": {"name": "r²SCAN+rVV10", "program": "dft", "known_error": "On layered crystals in our tests, it missed measured formation enthalpies by 0.08 eV per atom and volumes by 1.9% on average. Its competing phases and elements may have used any of our builds. Put on one zero, their energies agreed within 0.13 meV per atom in nine of ten, but about one magnetic run in fifty ended in another state."}, "notes": ["The values with spin–orbit coupling rest on a further run, with no atom moved and the spins started along c. All the others leave it out. In our tests on four compounds of Pb, formation energies lay 0.12 eV per atom below measured enthalpies on average without the coupling, and 0.03 below with it.", "The hull is built from a list of measured and predicted phases of these elements, in the same method. Most of those were relaxed by a learned potential and then loosely by DFT, which in a few left the potential's cell as it was.", "In our tests the cohesive energies of 22 transition metals missed by 0.4 eV per atom on average, and a compound carries its elements' errors in proportion.", "Without spin–orbit coupling, which lowers free atoms of Tl, Pb, Bi and Po, the cohesive energy is too high.", "The states at the Fermi level are averaged over about 0.1 eV.", "A label such as Co1 counts that element's sites, in the structure's order.", "r²SCAN+rVV10 can give a metal moments that are too large, or that the real one lacks, and can choose the wrong order.", "r²SCAN puts the magnetic metals Cr, Fe and Co too low in energy beside many of their compounds, so this crystal's energy above the hull may be too high."], "values": {"formation_energy_eV_per_atom": -0.175, "energy_above_hull_meV_per_atom": 108, "cohesive_energy_eV_per_atom": 3.92, "band_gap_eV": 0.0, "states_at_fermi_level_per_eV_per_atom": 0.31, "unenhanced_sommerfeld_coefficient_mJ_per_K2_per_mol_of_atoms": 0.73, "density_g_per_cm3": 8.84, "volume_Å3_per_atom": 17.67, "magnetic_order": "antiferromagnetic", "kind_of_order_is_decided_in_this_method": true, "net_moment_μB_per_formula_unit": 0.0, "formation_energy_with_spin_orbit_eV_per_atom": -0.135, "band_gap_with_spin_orbit_eV": 0.0, "states_at_fermi_level_with_spin_orbit_per_eV_per_atom": 0.34, "dimensions_of_bonding": 3, "is_polar": false, "nearest_neighbours_Å": {"Co–S": 2.14, "Co–Bi": 2.69}, "neighbours": {"Co1": "2 S at 2.16 Å (180° apart), 4 Co (2 at 2.71 and 2 at 2.72 Å) and 4 Bi (2 at 2.77 and 2 at 2.80 Å)", "Co2": "2 S at 2.16 Å (169° apart), 4 Co (2 at 2.66 and 2 at 2.71 Å) and 4 Bi (2 at 2.73 and 2 at 2.84 Å)", "Co3": "2 S at 2.14 Å (159° apart), 4 Co (2 at 2.66 and 2 at 2.72 Å) and 4 Bi at 2.69 to 3.05 Å", "Bi1": "6 Co at 2.69 to 2.77 Å and 4 S (2 at 3.27 and 2 at 3.28 Å) [2 more S at 3.46 Å]", "Bi2": "6 Co at 2.73 to 3.05 Å and 6 S (2 at 3.27, 2 at 3.40 and 2 at 3.46 Å) [2 more S at 3.61 Å]", "S": "3 Co (1 at 2.14 and 2 at 2.16 Å) and 6 Bi at 3.27 to 3.46 Å"}, "shortest_distances_of_other_pairs_Å": {"Bi–Bi": 3.92}, "lowest_mixture_of_other_formulas": [{"formula": "CoS", "space_group": "F-43m", "share_of_atoms": 0.571, "formation_energy_eV_per_atom": -0.494, "structure_is_from": "our own calculations"}, {"formula": "Bi", "share_of_atoms": 0.286}, {"formula": "Co", "share_of_atoms": 0.143}], "energy_above_that_mixture_meV_per_atom": 108}, "structure": {"cell": {"a": 10.847, "b": 7.912, "c": 7.859, "beta": 132.81}, "sites": [["Co", "4e", 0.25, 0.25, 0], ["Co", "4g", 0, 0.2395, 0], ["Co", "4i", 0.2346, 0, 0.2218], ["Bi", "4i", 0.0068, 0, 0.756], ["Bi", "4i", 0.4993, 0, 0.2486], ["S", "8j", 0.233, 0.2335, 0.7107]], "relaxed_in": "r²SCAN+rVV10", "before_relaxation": {"source": "a guess, made by putting other elements into another crystal's structure, and relaxing or resizing it with learned potentials", "space_group": "C2/m", "cell": {"a": 10.73, "b": 8.133, "c": 7.835, "beta": 131.21}, "sites": [["Co", "4e", 0.25, 0.25, 0], ["Co", "4g", 0, 0.2439, 0], ["Co", "4i", 0.225, 0, 0.2082], ["Bi", "4i", 0.0133, 0, 0.7583], ["Bi", "4i", 0.491, 0, 0.2321], ["S", "8j", 0.2373, 0.242, 0.7137]]}}, "notes_on_the_results": {"notes": ["DFT reaches this structure both by itself and after a learned potential has taken the relaxation's first steps. No distortion of lower symmetry was looked for, except any that an order of spins or orbitals brings, so the crystal may be unstable against one.", "Through its 4 S, Bi1 shares a face with 1 Bi, and edges with 6 Bi. Through its 6 S, Bi2 shares a face with 1 Bi, edges with 8 Bi, and corners with 4 Bi (Bi–S–Bi 171°). That count leaves out Co.", "The formation energy is relative to ferromagnetic fcc Co (lower in r²SCAN+rVV10 than its usual form), rhombohedral Bi and orthorhombic S₈.", "Another structure of this formula, one built by analogy with a form of Ni₃Bi₂S₂, in space group I2_13, lies 4 meV per atom above the crystal, which counts as a tie, and has nearly the same volume.", "The relaxed crystal is itself among the listed phases, one built by analogy with a form of Ni₃Bi₂S₂."]}, "run_times": {"relaxation_and_ground_state": ["The learned potential PET-OMat, first guess at the structure, which DFT may not use (14 atoms): 10 s on 4 vCPUs (AMD EPYC).", "r²SCAN+rVV10 single point, 2 runs (14 atoms, 36 k-points, spin-polarised): 31 s each on 4 vCPUs (Intel Xeon).", "r²SCAN+rVV10 single point, 24 runs: from 7 s (14 atoms, 144 k-points, light settings) to 2.6 min (28 atoms, 210 k-points, spin-polarised) on 16 vCPUs, summing to 19 min.", "r²SCAN+rVV10 relaxation, 8 runs (spin-polarised): from 29 s (14 atoms, 4×4×4 k-mesh, 5 steps) to 5.5 min (14 atoms, 180 k-points, 6 steps) on 16 vCPUs, summing to 17 min.", "r²SCAN+rVV10 single point, 2 runs (14 atoms, 144 k-points, spin-polarised, light settings): 2.7 to 6.7 min each on 16 vCPUs (Intel Xeon).", "r²SCAN+rVV10 single point with band energies (28 atoms, 210 k-points, bands at 154 k-points, spin-polarised): 5.3 min on 16 vCPUs (Intel Xeon).", "r²SCAN+rVV10 single point with density of states (28 atoms, 48 k-points, 384-point k-mesh for the density of states, spin-polarised): 1.8 min on 16 vCPUs (Intel Xeon).", "r²SCAN+rVV10+SOC single point with density of states (28 atoms, 48 k-points, 384-point k-mesh for the density of states): 8.4 min on 16 vCPUs (Intel Xeon).", "Together these used 17 vCPU-hours."]}}